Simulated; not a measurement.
{"formula": "Ba3Pd4Bi4", "space_group": "Pmmm", "property": "orbital make-up of the electronic states", "method": {"name": "r²SCAN+rVV10, with Löwdin's projections of the states", "program": "our DFT code", "known_error": "In our tests on 61 crystals, our DFT code and VASP agreed within 0.05 eV on a centre and 1 point on a share nine times in ten, but another choice of orbitals often changes a share by 10 to 60% of itself, and typically moves a centre by 0.1 eV, or by 0.3 for an early metal's d and 0.7 for a metal's p."}, "notes": ["Our DFT code projects the states on free atoms' orbitals, made orthogonal by Löwdin's method, and our own script averages over energy, so counts and shares are approximate.", "A shell's centre is the mean energy of the middle 80% of its filled states, over all its element's atoms, and its marks are the means around their 10% and 90% points. Its count includes its share of the bonds, so a formally empty shell has one too.", "Energies are from the Fermi level, and states are counted down to −12 eV, or −17 for Ba 5p, Bi 6s and Bi 6p. A shell may have gaps between its marks, so its centre is a mean and needn't be a level. Weight in a distant band can pull a mark far out, and the centre too.", "Densities of states are of both spins, and are converged to about 5%, except beside narrow peaks and in dips. Those at the Fermi level are averaged over about 0.1 eV, so beside a steep edge they take in its tail.", "The rest of the states lies in shells that aren't named, such as most elements' outer s, or in no orbital, as between the atoms. Most metals' empty p shells aren't projected on, so their neighbours' counts and shares take in part of that weight.", "The empty d shell of Ba is projected on for the shares, and not for the counts.", "The d shell of Ba is wide enough to take in part of the neighbours' states, so its weight at the Fermi level can be too high.", "These states are calculated without spin–orbit coupling, which would split Ba 5p and Bi 6p."], "values": {"filled_shells": {"Ba 5p": {"electrons_per_atom": 6.0, "centre_eV": -13.65, "lower_mark_eV": -13.9, "upper_mark_eV": -13.1}, "Pd 4d": {"electrons_per_atom": 9.5, "centre_eV": -2.57, "lower_mark_eV": -3.8, "upper_mark_eV": -1.4}, "Bi 6s": {"electrons_per_atom": 1.8, "centre_eV": -10.95, "lower_mark_eV": -12.4, "upper_mark_eV": -7.4}, "Bi 6p": {"electrons_per_atom": 3.9, "centre_eV": -2.54, "lower_mark_eV": -5.0, "upper_mark_eV": -0.5}}, "states_at_the_fermi_level_per_eV_per_atom": 0.29, "mean_states_per_eV_per_atom_in_ranges_from_the_fermi_level": {"−1.5 to 0 eV": 0.65, "−0.3 to 0 eV": 0.36, "0 to 0.3 eV": 0.28, "0 to 1.5 eV": 0.35}, "shares_at_the_fermi_level_percent": {"Bi 6p": 49, "Ba 5d": 23, "Pd 4d": 19, "Bi 6s": 2, "the rest": 7}, "states_at_the_fermi_level_per_eV_per_atom_of_its_element": {"Ba 5d": 0.24, "Pd 4d": 0.15, "Bi 6s": 0.017, "Bi 6p": 0.38}}, "structure": {"cell": {"a": 4.725, "b": 4.845, "c": 13.869}, "sites": [["Ba", "1a", 0, 0, 0], ["Ba", "2r", 0, 0.5, 0.3079], ["Pd", "1c", 0, 0, 0.5], ["Pd", "1h", 0.5, 0.5, 0.5], ["Pd", "2s", 0.5, 0, 0.1908], ["Bi", "2s", 0.5, 0, 0.3875], ["Bi", "2t", 0.5, 0.5, 0.1106]], "relaxed_in": "r²SCAN+rVV10", "starting_structure": "a calculated one from the Open Quantum Materials Database"}, "ground_state": {"method": "r²SCAN+rVV10", "program": "our DFT code", "energy_above_hull_meV_per_atom": 32, "magnetic_order": "none"}, "notes_on_the_results": {"notes": ["Within 1.5 eV of the Fermi level the density of states, per eV and atom and averaged over about 0.1 eV, is highest (1.05) at −0.70 eV. Within 1.5 eV of the Fermi level it is lowest (0.21) at +0.50 eV.", "The remaining notes are on the crystal's structure and ground state.", "Another structure of this formula, one from Alexandria in space group Immm, lies 19 meV per atom below the crystal."]}, "run_times": {"this_property": ["Our DFT code, r²SCAN+rVV10 single point with density of states, 2 runs (11 atoms, 192 k-points, 980-point k-mesh for the density of states): 63 to 98 s each on 16 vCPUs (Intel Xeon).", "Of these, the runs added for the analysis of the shells (methods run: r²SCAN+rVV10) used 26 vCPU-minutes.", "Of these, the runs added for the analysis of the Fermi level (methods run: r²SCAN+rVV10) used 17 vCPU-minutes.", "A calculation may also rest on runs that weren't added for it."]}}